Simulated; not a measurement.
{"formula": "Zr2CP", "space_group": "R-3m", "property": "orbital make-up of the electronic states", "method": {"name": "r²SCAN, with Löwdin's projections of the states", "program": "our DFT code", "known_error": "In our tests on 61 crystals, our DFT code and VASP agreed within 0.05 eV on a centre and 1 point on a share nine times in ten, but another choice of orbitals often changes a share by 10 to 60% of itself, and typically moves a centre by 0.1 eV, or by 0.3 for an early metal's d and 0.7 for a metal's p."}, "notes": ["Our DFT code projects the states on free atoms' orbitals, made orthogonal by Löwdin's method, and our own script averages over energy, so counts and shares are approximate.", "A shell's centre is the mean energy of the middle 80% of its filled states, over all its element's atoms, and its marks are the means around their 10% and 90% points. Its count includes its share of the bonds, so a formally empty shell has one too.", "Energies are from the Fermi level, and states are counted down to −17 eV. A shell may have gaps between its marks, so its centre is a mean and needn't be a level. Weight in a distant band can pull a mark far out, and the centre too.", "Densities of states are of both spins, and are converged to about 5%, except beside narrow peaks and in dips. Those at the Fermi level are averaged over about 0.1 eV, so beside a steep edge they take in its tail.", "The rest of the states lies in shells that aren't named, such as most elements' outer s, or in no orbital, as between the atoms. Most metals' empty p shells aren't projected on, so their neighbours' counts and shares take in part of that weight."], "values": {"filled_shells": {"Zr 4d": {"electrons_per_atom": 2.9, "centre_eV": null, "lower_mark_eV": null, "upper_mark_eV": -1.0}, "C 2p": {"electrons_per_atom": 3.3, "centre_eV": -3.22, "lower_mark_eV": -4.7, "upper_mark_eV": -1.9}, "P 3p": {"electrons_per_atom": 3.8, "centre_eV": -3.58, "lower_mark_eV": -5.3, "upper_mark_eV": -1.5}}, "states_at_the_fermi_level_per_eV_per_atom": 0.32, "mean_states_per_eV_per_atom_in_ranges_from_the_fermi_level": {"−1.5 to 0 eV": 0.21, "−0.3 to 0 eV": 0.3, "0 to 0.3 eV": 0.35, "0 to 1.5 eV": 0.35}, "shares_at_the_fermi_level_percent": {"Zr 4d": 72, "P 3p": 14, "C 2p": 10, "the rest": 5}, "states_at_the_fermi_level_per_eV_per_atom_of_its_element": {"Zr 4d": 0.47, "C 2p": 0.12, "P 3p": 0.18}}, "structure": {"cell": {"a": 3.487, "c": 17.901}, "sites": [["Zr", "6c", 0, 0, 0.2622], ["C", "3a", 0, 0, 0], ["P", "3b", 0, 0, 0.5]], "relaxed_in": "r²SCAN", "starting_structure": "a calculated one from the Alexandria database"}, "ground_state": {"method": "r²SCAN", "program": "our DFT code", "energy_above_hull_meV_per_atom": 51, "magnetic_order": "none"}, "notes_on_the_results": {"notes": ["Part of Zr 4d lies far down, among the s bands, which pull its lower mark down to −9.0 eV, and can pull its centre too, which comes out at −3.59 eV, so neither is given as a value.", "Within 1.5 eV of the Fermi level the density of states, per eV and atom and averaged over about 0.1 eV, is highest (0.43) at the upper end of that range. Within 1.5 eV of the Fermi level it is lowest (0.13) at −1.30 eV."]}, "run_times": {"this_property": ["Our DFT code, r²SCAN single point with density of states (4 atoms, 12×12×12 k-mesh, 22×22×22 k-mesh for the density of states): 15 s on 16 vCPUs (Intel Xeon)."]}}